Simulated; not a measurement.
{"formula": "Cu2HfSeS2", "space_group": "C2/m", "property": "effective masses", "method": {"name": "r²SCAN without spin–orbit coupling or phonons, as the bare bands' conductivity masses, averaged over each edge's carriers at 300 K", "program": "The DFT code and BoltzTraP2 26.3.1"}, "notes": ["A carrier's mass is the harmonic mean over directions.", "The distance to the next band is the least at one k-point, among the states within 0.1 eV of the edge.", "Coordinates of k are in the reciprocal axes of the conventional cell.", "The remaining notes are on the crystal's structure and ground state.", "r²SCAN puts Cu's and Ag's filled d levels too high, so such a compound's gap is typically 0.6 to 1.1 eV too narrow, and can close."], "caution": "Some of these results are doubtful; see the notes after them.", "structure": {"cell": {"a": 18.673, "b": 3.763, "c": 6.684, "beta": 97.37}, "sites": [["Cu", "4i", 0.0465, 0, 0.1638], ["Cu", "4i", 0.297, 0, 0.5253], ["Hf", "4i", 0.3467, 0, 0.9536], ["Se", "4i", 0.0851, 0, 0.8224], ["S", "4i", 0.2439, 0, 0.211], ["S", "4i", 0.4124, 0, 0.663]], "relaxed_in": "r²SCAN", "starting_structure": "a calculated one from the Open Quantum Materials Database"}, "values": {"electron_mass_mₑ": 0.69, "electron_masses_by_direction_mₑ": {"along b": 0.33, "at 12° from [101]": 1.1, "at 25° from c": 2.2}, "electron_density_of_states_mass_mₑ": 0.93, "effective_density_of_conduction_states_at_300_K_per_cm3": 2.2e+19, "conduction_bottom_at": "zone-boundary point k = (0, 0, 0.5)", "distance_to_the_next_conduction_band_eV": 0.61, "hole_mass_mₑ": 1.4, "hole_masses_by_direction_mₑ": {"along b": 0.62, "at 18° from [101]": 1.8, "at 31° from c": 42}, "hole_density_of_states_mass_mₑ": 3.5, "effective_density_of_valence_states_at_300_K_per_cm3": 1.7e+20, "valence_top_at": "zone-boundary point k = (0, 0, 0.5)", "distance_to_the_next_valence_band_eV": 0.01}, "ground_state": {"method": "r²SCAN", "program": "dft", "energy_above_hull_meV_per_atom": 24, "magnetic_order": "none"}, "notes_on_the_results": {"notes": ["HSE06 puts the valence top at Γ, so the holes' masses may differ from these.", "The gap of these bands, 0.77 eV, is well under HSE06's with spin–orbit coupling, 1.47, so their edges may be other states than the real ones, or have other shapes."], "on_the_method": {"known_error": "These bands' gap is far from HSE06's, which our tests don't cover, and a light band's mass can then be off by a factor of two or more."}}, "run_times": {"this_property": ["r²SCAN single point with band energies, 5 runs (12 atoms, 135 k-points): from 10 s (bands at 320 k-points) to 53 s (bands at 260 k-points) on 16 vCPUs, summing to 2.2 min.", "BoltzTraP2, band interpolation and Boltzmann transport (12 atoms, 7 bands, 563 irreducible k-points): 5 s on 4 vCPUs (Intel Xeon).", "Together these used 35 vCPU-minutes."]}}